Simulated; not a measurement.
{"guest": "F", "face": "Mo(100)", "about": "F on the face and between the atoms under it. That bears on whether it gathers at the face of a growing film of Mo, or is buried in it.", "coverage": "8 F atoms in the cell, or 10.1 on each nm². One goes under the face while the others stay on their sites.", "method": "Plane-wave PAW DFT in VASP 6.6.1, with its usual datasets at 450 eV. rev-vdW-DF2 made the structures, from the proposals of the learned potential PET-MAD. RPBE, BEEF-vdW and r²SCAN+rVV10 are single points on those, with all lengths scaled to each one's own lattice. The face is an ideal one, in a small cell with no other defect, and energies are electronic unless they say otherwise. The slab is Mo56, 9.3 Å thick with its lowest 16 atoms held, in a cell of 0.79 nm² by 22.9 Å. Its k-mesh is 3×3 for structures and 4×4 shifted for energies, which are extrapolated from a Gaussian smearing of 0.2 eV, and have a dipole correction. The slab's runs have no spin, and each state was tested for a magnet from one start in rev-vdW-DF2. Against rev-vdW-DF2's, lengths are +0.9% in RPBE, +0.6% in BEEF-vdW, +0.0% in r²SCAN+rVV10. A depth is measured from the surface that a ball of radius 4 Å traces as it rolls over the film's nuclei. An atom is on the face where that is negative, shallow down to 2.15 Å, and deep from there to 4.3 Å.", "search": "PET-MAD relaxed 64 layers on the lone atom's sites, and DFT 3 of them. The layer is the lowest whose atoms all stay apart and on the face. The atom that goes under is PET-MAD's most weakly bound, among those whose removal moves no other by over 0.9 Å, if there are any. PET-MAD relaxed 254 starts of that atom, on the face and under it, and found 44 minima that leave the other atoms on their sites. DFT relaxed the lowest few of each zone, and also started in up to three shallow holes where PET-MAD has no minimum. A zone's state is the lowest that ended there. Any structure in which whole planes of the film had slid was set aside, even if lower, since these values are for the unfaulted film. PET-MAD then tried 96 bands between near minima, and 48 pushes of the atom. A top is the highest saddle that DFT converged on the lowest route that was found between two states, and was followed down on both sides. A route may begin at any site on the face whose depth is less than −0.8 Å, since moves along the face are taken to be easier. A lower state or route may exist, and a hop this near the face needn't have the bulk's barrier. Last, as a test, each buried state with a film atom over 0.6 Å off its clean site was shaken at random, by about 0.08 Å an atom, and relaxed again. One such shake can miss an unstable state.", "known_errors": ["Our check against measurements, mostly quoted ones, had only lone atoms in pure metals, with no halogen and only two on a lattice site. It added the interstitials' zero-point energies. For the deepest H's energy against the enthalpy of solution in the bulk, in 14 cases (H), rev-vdW-DF2 was off by a mean 0.11 eV (24% of their mean size), and by 21% in the changes between them, which met our mark. The first figure is 42% in RPBE, 52% in BEEF-vdW and 23% in r²SCAN+rVV10. For the face's state against the deepest, beside the enthalpy of segregation, in 15 cases (C, S, Si and H), rev-vdW-DF2 was off by a mean 0.29 eV (23% of their mean size), and by 56% in the changes between them, which missed our mark. The first figure is 25% in RPBE, 25% in BEEF-vdW and 30% in r²SCAN+rVV10. Those on a lattice site were off by 0.70 eV (50%) and 0.75 eV (79%), against measurements that we had marked beforehand as weak.", "For the barriers against measured ones, most of which are of diffusion in the bulk and were set beside the inner hop's, in 15 cases (C, H, N and O), rev-vdW-DF2 was off by a mean 0.24 eV (18% of their mean size), and by 34% in the changes between them, which missed our mark. The first figure is 17% in RPBE, 19% in BEEF-vdW and 19% in r²SCAN+rVV10.", "In random samples, the differences between a case's states and tops moved by a mean 0.01 eV (1% of their mean size) and at most 0.10 eV, in 174 cases, with two more k-points each way in rev-vdW-DF2. Lone atoms' formation energies then moved by a mean 0.01 eV (1% of their mean size) and at most 0.14 eV, in 171 cases. The Bader charges' grid wasn't tested.", "Our DFT code, a second code with its own datasets, differed on the energies between states and tops by a mean 0.02 eV (1% of their mean size) and at most 0.14 eV, in 122 cases, and in r²SCAN+rVV10 by a mean 0.02 eV (1% of their mean size) and at most 0.15 eV, in 122 cases. It didn't repeat the formation energies.", "On lattice sites, a larger slab moved those differences in rev-vdW-DF2 by a mean 0.11 eV (13% of their mean size) and at most 0.53 eV, in 18 cases, and the formation energies by a mean 0.09 eV (5% of their mean size) and at most 0.59 eV, in 20 cases.", "Between the atoms, a larger slab moved those differences in rev-vdW-DF2 by a mean 0.08 eV (4% of their mean size) and at most 0.37 eV, in 9 cases, and the formation energies by a mean 0.05 eV (4% of their mean size) and at most 0.20 eV, in 9 cases.", "With three times the starts, on the same potential, 1 of 119 states and 1 of 15 tops were new or over 0.05 eV lower."], "states": {"on the face": {"mean_formation_energy_eV": {"from": "HF less ½ H2, in the gas", "rev-vdW-DF2": -1.64, "RPBE": -1.3, "BEEF-vdW": -1.56, "r²SCAN+rVV10": -1.81, "range": "0.51 eV, 32% of their mean size", "signs": "agree"}, "in_rev-vdW-DF2": {"depth_Å": -1.75, "height_over_the_clean_face's_outermost_atoms_Å": 1.5, "nearest_neighbours_Å": {"Mo": [2.13, 2.13]}, "nearest_other_guest_Å": 3.15, "bader_charge_e": -0.67, "largest_move_of_a_film_atom_Å": 0.23, "strain_energy_of_the_film_without_its_guests_on_the_structures_mesh_eV": 0.85, "wavenumbers_cm-1": "163 235 371", "it_and_its_neighbours_Å": "F 0.00 0.00 1.50; Mo -1.11 1.11 0.07; Mo 1.12 -1.11 0.07; F -4.45 0.00 1.50; F 2.23 2.23 1.50; F -2.23 -2.22 1.50; F -4.45 -4.45 1.50; F 2.23 -2.23 1.50; F 0.00 -4.45 1.50; F -2.23 2.23 1.50"}}, "shallow": {"energy_over_that_on_the_face_eV": {"rev-vdW-DF2": 4.36, "RPBE": 4.31, "BEEF-vdW": 4.24, "r²SCAN+rVV10": 4.41, "range": "0.17 eV, 4% of their mean size", "signs": "agree"}, "in_rev-vdW-DF2": {"depth_Å": 0.53, "height_over_the_clean_face's_outermost_atoms_Å": -0.86, "nearest_neighbours_Å": {"Mo": [2.09, 2.12, 2.17, 2.28], "F": [2.36]}, "nearest_other_guest_Å": 2.36, "bader_charge_e": -0.79, "largest_move_of_a_film_atom_Å": 1.36, "strain_energy_of_the_film_without_its_guests_on_the_structures_mesh_eV": 2.87, "wavenumbers_cm-1": "253 323 465", "it_and_its_neighbours_Å": "F 0.00 0.00 -0.86; Mo 1.37 -0.19 0.70; Mo -2.01 -0.35 -1.46; Mo 0.42 2.04 -1.47; Mo 0.43 -0.35 -3.07; F -0.37 0.70 1.36; F 3.91 -3.78 1.63; F 2.36 -1.41 1.91; F -2.86 3.09 1.69; F 4.16 0.92 1.76; F 1.65 3.10 1.68; F -2.83 -1.47 1.55"}}, "deep": {"energy_over_that_on_the_face_eV": {"rev-vdW-DF2": 5.53, "RPBE": 5.58, "BEEF-vdW": 5.57, "r²SCAN+rVV10": 5.62, "range": "0.09 eV, 2% of their mean size", "signs": "agree"}, "in_rev-vdW-DF2": {"depth_Å": 2.17, "height_over_the_clean_face's_outermost_atoms_Å": -2.78, "nearest_neighbours_Å": {"Mo": [2.05, 2.06, 2.06, 2.08]}, "nearest_other_guest_Å": 5.18, "bader_charge_e": -0.81, "largest_move_of_a_film_atom_Å": 0.58, "strain_energy_of_the_film_without_its_guests_on_the_structures_mesh_eV": 2.69, "wavenumbers_cm-1": "311 476 517", "it_and_its_neighbours_Å": "F 0.00 0.00 -2.78; Mo -0.53 -0.53 -0.87; Mo 1.96 -0.56 -3.03; Mo -0.56 1.96 -3.03; Mo -0.50 -0.50 -4.73; F -3.90 0.63 1.60; F 2.87 2.87 1.59; F -1.83 -1.83 1.72; F -3.88 -3.88 1.69; F 2.96 -1.72 1.69; F 0.63 -3.90 1.60; F -1.72 2.96 1.69"}}}, "barriers": {"rates": "By transition-state theory for one atom, at kT/h over the highest in free energy of the top and the two states, with no tunnelling or count of equivalent paths. Only that atom vibrates, harmonically and as in rev-vdW-DF2, with modes under 50 cm⁻¹ raised to that. At a top it has the two modes across its own motion.", "°C": [200, 300, 400], "from the face to the shallow state": {"route": "PET-MAD's route has 3 saddles, of which DFT tried the highest 1. DFT tried the tops of 3 routes.", "inward": {"barrier_eV": {"rev-vdW-DF2": 4.36, "RPBE": 4.31, "BEEF-vdW": 4.24, "r²SCAN+rVV10": 4.42, "range": "0.18 eV, 4% of their mean size"}, "rev-vdW-DF2_zero_point_change_to_the_top_eV": 0.0, "rev-vdW-DF2_prefactor_at_300_°C_per_s": "3.0e+12", "log10_rate_constant_per_s": {"rev-vdW-DF2": [-34.0, -25.9, -20.2], "RPBE": [-33.3, -25.2, -19.6], "BEEF-vdW": [-32.7, -24.8, -19.3], "r²SCAN+rVV10": [-34.6, -26.4, -20.6], "range": [1.9, 1.6, 1.3]}}, "outward": {"barrier_eV": {"rev-vdW-DF2": 0.0, "RPBE": 0.0, "BEEF-vdW": 0.0, "r²SCAN+rVV10": 0.01, "range": "0.01 eV, of values near zero"}, "rev-vdW-DF2_zero_point_change_to_the_top_eV": -0.02, "rev-vdW-DF2_prefactor_at_300_°C_per_s": "5.9e+12", "log10_rate_constant_per_s": {"rev-vdW-DF2": [12.9, 12.9, 12.9], "RPBE": [13.0, 13.1, 13.1], "BEEF-vdW": [12.9, 12.9, 12.9], "r²SCAN+rVV10": [12.8, 12.8, 12.9], "range": [0.2, 0.3, 0.2]}}, "top_in_rev-vdW-DF2": {"depth_Å": 0.48, "height_over_the_clean_face's_outermost_atoms_Å": -0.84, "nearest_neighbours_Å": {"Mo": [2.09, 2.12, 2.14, 2.31], "F": [2.35]}, "nearest_other_guest_Å": 2.35, "bader_charge_e": -0.79, "largest_move_of_a_film_atom_Å": 1.36, "strain_energy_of_the_film_without_its_guests_on_the_structures_mesh_eV": 2.87, "wavenumbers_cm-1": "309 454", "it_and_its_neighbours_Å": "F 0.00 0.00 -0.84; Mo 1.40 -0.28 0.69; Mo -1.98 -0.40 -1.46; Mo 0.45 2.00 -1.47; Mo 0.45 -0.40 -3.06; F -0.30 0.55 1.42; F 3.94 -3.84 1.64; F 2.38 -1.49 1.91; F -2.84 3.04 1.70; F 4.18 0.87 1.76; F 1.67 3.02 1.67; F -2.82 -1.52 1.55"}, "minima_on_its_two_sides_in_rev-vdW-DF2": {"outer": {"is": "with a further guest on another site", "depth_Å": -1.73, "eV_against_the_top_on_the_structures_mesh": -3.53}, "inner": {"is": "shallow", "depth_Å": 0.54, "eV_against_the_top_on_the_structures_mesh": 0.0}}}, "from the shallow state to the deep state": {"route": "PET-MAD's route has 4 saddles, of which DFT tried the highest 2.", "inward": {"no_single_barrier_or_rate": "In rev-vdW-DF2 on the structures' mesh, the route passes a minimum 4.30 eV under this state, at a depth of -1.8 Å, from which it has to climb 5.55 eV. That minimum would hold the atom, and the top's height wouldn't give the time that this way takes.", "top_over_this_state_eV": {"rev-vdW-DF2": 1.25, "RPBE": 1.3, "BEEF-vdW": 1.37, "r²SCAN+rVV10": 1.27, "range": "0.12 eV, 9% of their mean size"}}, "outward": {"no_single_barrier_or_rate": "In rev-vdW-DF2 on the structures' mesh, the route passes a minimum 5.50 eV under this state, at a depth of -1.8 Å, from which it has to climb 4.30 eV. That minimum would hold the atom, and the top's height wouldn't give the time that this way takes.", "top_over_this_state_eV": {"rev-vdW-DF2": 0.07, "RPBE": 0.03, "BEEF-vdW": 0.04, "r²SCAN+rVV10": 0.06, "range": "0.04 eV, of values near zero"}}, "top_in_rev-vdW-DF2": {"depth_Å": 2.01, "height_over_the_clean_face's_outermost_atoms_Å": -2.61, "nearest_neighbours_Å": {"Mo": [2.02, 2.02, 2.08, 2.28, 2.43]}, "nearest_other_guest_Å": 5.25, "bader_charge_e": -0.81, "largest_move_of_a_film_atom_Å": 0.64, "strain_energy_of_the_film_without_its_guests_on_the_structures_mesh_eV": 2.98, "wavenumbers_cm-1": "456 574", "it_and_its_neighbours_Å": "F 0.00 0.00 -2.61; Mo -0.90 1.75 -3.09; Mo 1.75 -0.90 -3.09; Mo -0.83 -0.83 -0.90; Mo -0.73 -0.73 -4.65; Mo 1.45 1.45 -1.32; F -4.18 0.37 1.59; F 2.59 2.59 1.60; F -2.10 -2.10 1.72; F -4.15 -4.15 1.71; F 2.70 -2.02 1.71; F 0.36 -4.18 1.59; F -2.02 2.70 1.71"}, "minima_on_its_two_sides_in_rev-vdW-DF2": {"outer": {"is": "shallow", "depth_Å": 1.64, "eV_against_the_top_on_the_structures_mesh": -0.18}, "inner": {"is": "deep", "depth_Å": 2.17, "eV_against_the_top_on_the_structures_mesh": -0.05}}}}, "doubts": ["Some of these results are doubtful; see the notes after them."], "notes_on_the_results": {"doubts": ["The top before the shallow state isn't on PET-MAD's lowest route, which gave none in DFT, so it may be too high. DFT found no saddle between the proposed route's minima.", "The top before the shallow state may be too high, as another route couldn't be settled in DFT. Its proposed saddle didn't converge."]}, "run_times": ["rev-vdW-DF2 single points on a crystal at several volumes in VASP (1 atoms): 353 s on 16 vCPUs (AMD EPYC).", "RPBE single points on a crystal at several volumes in VASP (1 atoms): 25 s on 16 vCPUs (AMD EPYC).", "BEEF-vdW single points on a crystal at several volumes in VASP (1 atoms): 420 s on 16 vCPUs (AMD EPYC).", "r²SCAN+rVV10 single points on a crystal at several volumes in VASP (1 atoms): 94 s on 16 vCPUs (AMD EPYC).", "a search with the learned potential PET-MAD, 9 runs (56 to 64 atoms): 22 to 4,495 s each on 16 vCPUs (AMD EPYC).", "rev-vdW-DF2 relaxation of a slab in VASP, with the learned potential PET-MAD choosing the steps, 26 runs (56 to 64 atoms): 1,097 to 6,414 s each on 16 vCPUs (AMD EPYC, Intel Xeon).", "rev-vdW-DF2 single point on a slab in VASP, with Bader's charges by critic2, 7 runs (56 to 64 atoms): 741 to 1,646 s each on 16 vCPUs (AMD EPYC, Intel Xeon).", "RPBE, BEEF-vdW and r²SCAN+rVV10 single points on a slab in VASP, 6 runs (56 to 64 atoms): 3,168 to 6,790 s each on 16 vCPUs (AMD EPYC, Intel Xeon).", "rev-vdW-DF2 test for spin in VASP (56 atoms): 5,127 s on 16 vCPUs (AMD EPYC).", "rev-vdW-DF2 test for spin, force constants of a guest, and single point without it in VASP, 5 runs (64 atoms): 3,555 to 7,844 s each on 16 vCPUs (AMD EPYC, Intel Xeon).", "rev-vdW-DF2 search for a saddle in VASP, with the learned potential PET-MAD choosing the steps, 7 runs (64 atoms): 1,943 to 7,319 s each on 16 vCPUs (AMD EPYC, Intel Xeon).", "rev-vdW-DF2 relaxations from a saddle's two sides in VASP, with the learned potential PET-MAD choosing the steps, 4 runs (64 atoms): 6,237 to 15,502 s each on 16 vCPUs (AMD EPYC, Intel Xeon).", "rev-vdW-DF2 band between two minima in VASP, with the learned potential PET-MAD choosing the steps, 2 runs (64 atoms): 3,310 to 3,598 s each on 32 vCPUs (AMD EPYC, Intel Xeon).", "rev-vdW-DF2 relaxation of a molecule, and its single points in four functionals, in VASP, 2 runs (2 atoms): 132 to 278 s each on 16 vCPUs (AMD EPYC, Intel Xeon)."]}